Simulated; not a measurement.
{"film": "IrAl", "face": "IrAl(110)", "precursor": "IrCp(CO)2", "co_reactants": ["AlH3(N(CH3)3)"], "abbreviations": {"CpH": "cyclopentadiene, C5H6", "Cp": "cyclopentadienyl, C5H5"}, "about": "A calculated cycle of thermal atomic layer deposition (ALD), in growth on one face of the film itself, so it says nothing of nucleation on another material. Its values are calculated, and use a measurement only where they say so. The precursor and the process may never have been tried, and volatility wasn't calculated. * marks an adsorbed species, (g) a gas and (s) a solid. Formulas show which atoms are joined, and no multiple bonds.", "caveat": "In rev-vdW-DF2's tests of this slab with Cl, CO and an adatom, a finer k-mesh than the energies' moved an energy of adsorption by up to 0.04 eV (2.2%), a wider cell (where the site was the same) by 0.02 eV (1.0%), and more held layers by 0.08 eV (4.1%), where the percentages are of those energies' mean size.", "series": ["Thermal ALD on IrAl(110) with AlH3(N(CH3)3), in which the metal's precursor changes", "Thermal ALD on IrAl(110) from IrCp(CO)2, in which the co-reactant changes", "Thermal ALD from IrCp(CO)2 and AlH3(N(CH3)3), in which the film or its face changes"], "conditions": "IrCp(CO)2 at 10 Pa for 2 s, then AlH3(N(CH3)3) at 100 Pa for 10 s, each followed by 5 s in vacuum.", "method": {"slab": "The slab was cut from the crystal at rev-vdW-DF2's lattice (a = 3.006 Å), and is 6.5 Å thick, with its lowest 50% of atoms held and Al and Ir outermost. In rev-vdW-DF2 it had the lowest surface energy, by only 1 to 3%, of 8 endings of 5 low-index faces that aren't polar, each in its smallest cell, at chemical potentials midway between those of the film's equilibria with its two neighbouring solids.", "dft": "Plane-wave PAW DFT in our DFT code. Each adsorbed fragment and each step was calculated alone on a slab about 11 to 14 Å wide. Learned potentials proposed poses and paths, and rev-vdW-DF2 gave the structures and the adsorbates' harmonic vibrations. r²SCAN+rVV10, optB88-vdW and RPBE are single points on those. optB88-vdW is close kin to rev-vdW-DF2, so their agreement shows little. RPBE has no dispersion, and can leave a molecule unbound on those structures, which acts as a false barrier to its landing, so its kinetics means little for bulky precursors.", "network": "The steps were listed by rule: the loss of each ligand, the scissions of small fragments, chosen transfers of H and of ligands, and the ways to volatile products. A step outside that list may be faster. A metal complex or silane that any of our cycles doses is taken only in the pose in which it lands, even where a step makes it on the face. Some have a form that is lower by 0.2 to about 2 eV, so such a step can be far too slow. A larger ligand breaks down only by the one or two routes that a rough search with the learned potential PET-MAD found easiest, and takes H in one order. That choice matters: for one Ru precursor, adding other cycles' carbon fragments cut the growth 7 to 600 times, and the precursor's own deposition thousands of times. The co-reactant by itself runs on all this cycle's steps, which depend on the precursor's ligands, so its own deposit, and whether growth counts as self-limited, can differ greatly between cycles on one face.", "rates": "Harmonic transition-state theory, on the adsorbates' own modes less a saddle's lowest, with those under 50 cm⁻¹ raised to that, and ideal gases with their full entropy. There's no tunnelling, and equivalent paths count once. Diffusion and a molecule's landing in its adsorbed state are assumed to have no barrier. An atom joins or leaves a solid, with no barrier, as a bare adatom. On a flat face a lone one usually lies well above the solid, so the last ligand may leave more easily at a real step or island. A metal atom can also do so with one of the face's O, as at a kink, and in a further run with one halogen. Either can give etching, which may or may not be real. Where DFT's layers of a compound film's own elements, or of Al or Zn, gather into islands, atoms also pass straight between those and the solids, which can speed etching as well as growth, though a step's values are a lone adatom's. Other atoms first have to leave theirs.", "simulation": "Our own mean-field rate equations, with 15 sites a nm² and nothing fitted to measurements, ran from the clean face for up to 100 cycles. Residues can go on building up for thousands, so even a growth that isn't marked as still changing may later fall, or stop. By-products never return, one with a metal, Si or B but no C or H leaves no faster than its vapour pressure in that functional allows (where it isn't also a reactant, and the calculated solids and 100 Pa of O2 can make it up; RPBE's is often many powers of ten above the others', and can give false etching), and the face keeps its structure. In a cycle, residues stay on top and block the face, and a solid that their chemical potentials favour is only noted. The precursor was also run by itself, on the steps that all its cycles on this face share, and once more with its metal's carbides, nitrides, oxides and phosphides free to grow and one atomic layer of the film within reach. Any carbon of its own can also become graphite, with no barrier, in a third such run, and in no other. In those three its own O, and its N except on a nitride, are crowded as its other fragments are. No other solid has a surface of its own, so the model can miss the growth of an oxide that ends a real window. The cycles ended sooner only where they repeated exactly, or were very slow to integrate. Any others are marked as still changing if their deposit varied by over 5% plus 0.005 atoms a nm² in the last 30, unless they swing. A swing's mean can depend on the time steps. The metal and each calculated compound of the film's two elements can grow, with no barrier to nucleation or to mixing, though a bare metal atom reaches a compound only through its pure solid, and one atomic layer of the earlier film can react in each cycle, or in the whole of a reactant's run by itself. Many windows rest on that depth. Bare foreign adatoms that are under 1e-20 a site name no solid, unless the face also holds islands of them, or bare carbon chains.", "crowding": "A fragment's binding weakens as in DFT's layers of it, or of one with the same two or more atoms other than H, and steeply beyond the densest, which a small cell can make too sharp for a large ligand. Any other, and NH3, is raised by the layer's spreading pressure times its van der Waals footprint, and if it's volatile by at most its binding. Any attraction in DFT's layers is left out, unless single atoms gather into islands. A gas with a calculated vapour pressure counts as volatile above 1e-4 Pa, a sharp switch that can itself start or stop the growth. Only this cycle's own layers lend their curves, so another cycle on this face may crowd the same fragment differently. A molecule that may lie on top of the layer takes almost no room, so one that evaporates slowly can pile up past a layer. A metal complex's saddle is raised as its reactants are, and any other by the mean of its two sides. There are no hydrogen bonds between unlike species, so NH3 and H2O are hindered too much. In 5678 of our rev-vdW-DF2 calculations of a fragment or a saddle in a layer of another, made after this rule was chosen, the mean rise was 0.52 eV, and 0.80 eV by this rule, whose mean error was 0.50 eV (77% of the rises' mean size). 40% of those layers were of O, CO, Cl or F, and 75% on pure metals. A full layer can jam, since a step's products need their whole size in it, which can give a false lack of growth. Growth can be very sensitive to those sizes: making one residue 7% smaller cut one cycle's a hundredfold, and giving fragments that differ only in H their own sizes, in place of one, moved some onsets by over 200 K, in several functionals alike. The model also assumes that H crowds only H, that bare metal atoms crowd only each other, that a co-reactant's own O, N, halogen, Si, B, Al or Zn species crowd only each other (but for O beside a halide or oxide precursor), and that all the rest crowd each other. In DFT's layers those groups do crowd each other. The assumption stands in for a real layer's defects and for reactions on top of it, so the groups' amounts can add up to more than a real face holds. One further run has a single group. Where a layer was calculated in two cells, and its lone fragment binds more strongly in the wider one than in the narrower, that gain is left out, as is any smaller repulsion. Once off its Al, the alane's amine is crowded with the precursor's residues, on its own layer's curve, but is raised by at most its binding."}, "checks_against_measurements": ["This model missed our pass mark against published processes (70% of each outcome right, and temperatures within 50 K, better than guessing their median and 75% in order). So did an earlier version, whose cases guided its changes. It ran at its own doses, on flat faces, and is fitted to no case, but wasn't built blind to any. Growth counted, self-limited or not, at any temperature that the paper tried, unless one foreign solid stayed favoured. The figures are rev-vdW-DF2's. Its new cases are too few for a pass. Of 6 processes that grew the metal, it grew it in 3, but all of those are just old cases with one more dose. In 6 that grew an oxide or a nitride, it grew no metal, but nothing else either. For 7 precursors, its temperatures of decomposition were a mean 219 K from the published ones (42% of the absolute temperature; +162 K with its sign), or 120 K (23%; +40 K) if their carbon can become graphite, against 85 K for guessing their median. Many of the published ones are only upper bounds, and one is disputed. On the old cases, which are no test of the changes, it grew the metal in 19 of the 24 that did (RPBE in 4, and rev-vdW-DF2 in 2 if every adsorbate crowds every other), and wrongly in 3 of the 11 that didn't. It was off by 78 K (16%; +58 K) in 18 lowest reported temperatures of growth, against 47 K for guessing, and by 267 K (50%; +255 K) in 8 of decomposition, or 126 K (24%; +37 K) with graphite, against 86 K. Temperatures outside 50 to 650 °C count as those ends, and without graphite 9 of the 15 precursors didn't decompose below 650 °C. Most of the processes that grew the metal burn the ligands of Ru, Rh or Ir, and none confirms the model's growth from a chloride, or of a silicide or an aluminide.", "Against the tabulated enthalpies of 26 whole reactions of 12 precursors (halides, carbonyls and RuO₄), for each molecule of precursor, the mean absolute error was 1.57 eV (47% of the mean size) in rev-vdW-DF2, 1.59 (47%) in r²SCAN+rVV10, 1.94 (57%) in optB88-vdW and 1.76 (52%) in RPBE. Every one was too far uphill in every method, so the methods' spread doesn't show this error. VASP repeated three of them in all but RPBE, and was a further 0.05 to 0.36 eV uphill (2% to 13% of the error). In rev-vdW-DF2, 93 differences between them of over 0.3 eV (5.1 on average) were 15% off, and 95% had the right sign. So rev-vdW-DF2 missed our pass mark (0.5 eV and 15%). For 3 that burn two precursors' ligands, the mean absolute error was 5.53 eV (8.9% of the mean size) in rev-vdW-DF2, 4.46 (7.1%) in r²SCAN+rVV10, 5.67 (9.1%) in optB88-vdW and 4.88 (7.8%) in RPBE. So rev-vdW-DF2 missed our pass mark (the same).", "Against 15 barriers of small molecules on Ru, Rh, Ir and NiAl, derived from measurements (three are those of functionals that match molecular beams, one of them RPBE), the mean absolute error was 0.41 eV (46% of the mean size) in rev-vdW-DF2, 0.50 (55%) in r²SCAN+rVV10, 0.35 (39%) in optB88-vdW and 0.16 (18%) in RPBE. On average rev-vdW-DF2 put the 7 from the gas 0.56 eV (77%) too low, the 5 splittings on the surface 0.29 eV (31%) too low and the 3 recombinations 0.28 eV (22%) too high. In rev-vdW-DF2, 29 differences between them of over 0.2 eV (0.87 on average) were 58% off, and 86% had the right sign. So rev-vdW-DF2 missed our pass mark (0.2 eV and 25%, with differences under 50% off and 85% right in sign). RPBE met it. Trends between faces are barely tested. No measured case had a halogen, a precursor or a large ligand, or was on Mo or a silicide.", "Against 9 binding energies of H, O and small molecules on Ru, Rh and Ir, derived from measurements, the mean absolute error was 0.33 eV (29% of the mean size) in rev-vdW-DF2, 0.49 (43%) in r²SCAN+rVV10, 0.33 (29%) in optB88-vdW and 0.29 (25%) in RPBE. In rev-vdW-DF2, all of them were too strong. RPBE's error is mostly that of NH₃ and two alkanes, which it binds too weakly or not at all. In rev-vdW-DF2, 7 differences between them of over 0.2 eV (0.61 on average) were 25% off, and 100% had the right sign. So rev-vdW-DF2 missed our pass mark (0.2 eV and 25%, with differences under 50% off and 85% right in sign). Trends between faces are barely tested. No measured case had a halogen, a precursor or a large ligand, or was on Mo or a compound."], "this_network": {"fragments": 108, "steps": {"with a saddle": 157, "with an estimated top": 5}, "layers": 21}, "how_steps_are_given": "Each functional's list is the reaction energy and the barrier (electronic, in eV), and log10 of the rate constant per second at 200, 300 and 400 °C. All are for the bare face, and count from reactants that lie apart, so crowding changes them. A rate is the constant times each reactant's coverage, and a landing's is for one site at its dose's pressure. The bonds and the prefactor are rev-vdW-DF2's, and the prefactor goes with the electronic barrier at 300 °C. The lists of fastest steps rank only scissions, chosen transfers and desorption, and not additions or most other reverse steps, which may be faster.", "cycle": {"simulation": "rev-vdW-DF2's at 100 °C", "outcome": "growth, off the film's composition; the co-reactant by itself, from the clean face, goes on depositing its own metal", "its last cycle's balance for each Ir atom, to two figures, without traces but with side reactions, which an endless supply of gas can make huge": "IrCp(CO)2(g) + 13 AlH3(N(CH3)3)(g) → 0.5 Ir2Al9(s) + 7.6 Al(s) + AlCp(g) + 13 N(CH3)3(g) + 2 CO(g) + 20 H2(g)", "doubt": "For its gases to leave at 100 °C, the model's crowding has to weaken their binding: AlCp's by at least 2.0 eV. On a real face they may stay, or react in another way.", "route": "One closed route along that cycle's net flows, for one unit of Ir2Al9. Others run beside it, so its net reaction needn't be the balance.", "net": {"reaction": "2 IrCp(CO)2(g) + 11 AlH3(N(CH3)3)(g) → Ir2Al9(s) + 2 AlCp(g) + 11 N(CH3)3(g) + 4 CO(g) + 33/2 H2(g)", "electronic energy, and free energy at 200, 300 and 400 °C with each gas at 1 bar, in eV": {"rev-vdW-DF2": [-1.73, -14.6, -17.08, -19.57], "r²SCAN+rVV10": [-0.97, -13.85, -16.32, -18.82], "optB88-vdW": [-0.17, -13.04, -15.52, -18.01], "RPBE": [-3.97, -16.84, -19.31, -21.81]}, "agreement": "The functionals agree on the sign at 300 °C, where they differ by up to 3.79 eV, or 22% of its mean size.", "by_other_methods": {"about": "Enthalpy at 298 K, partly from measurement. The gases and the solid's free atoms are in each method, in Gaussians, with rev-vdW-DF2's vibrations. The atoms condense by their elements' measured enthalpies of sublimation (CRC Handbook, 2000), and a compound forms from its elements in rev-vdW-DF2. It has no spin–orbit coupling, whose lowering of a heavy atom would put deposition further downhill. No rate or simulation uses it. Against the tabulated enthalpies of 12 reductions of gaseous halides and oxides by H₂, the mean absolute error was 0.46 eV (20% of the mean size) in ωB97M-V, 0.55 (23%) in ωB97M(2) and 0.35 (15%) in CCSD(T). So ωB97M-V missed our pass mark (0.5 eV and 15%). On the 26 reactions by which the slabs' methods were checked, the mean absolute error was 0.72 eV (21% of the mean size) in ωB97M-V, 0.85 (25%) in ωB97M(2) and 0.32 (9.4%) in CCSD(T). On the 3 that burn ligands, the mean absolute error was 1.68 eV (2.7% of the mean size) in ωB97M-V, 1.68 (2.7%) in ωB97M(2) and 0.32 (2.1%) in CCSD(T) (on the 1 that gave a value). No scored case had Rh or Ir.", "enthalpy_at_25_°C_eV": {"CCSD(T)": -1.07, "ωB97M-V": -1.21, "ωB97M(2)": 0.48}}}, "doses": [{"dose": "IrCp(CO)2", "sum": "2 IrCp(CO)2(g) + 11 Al* → Ir2Al9(s) + 2 Al(Cp)* + 4 CO(g)", "steps": [{"step": "IrCp(CO)2(g) → IrCp(CO)2*", "times": "2", "rev-vdW-DF2": [-2.86, 0.0, 3.7, 3.6, 3.6], "r²SCAN+rVV10": [-3.29, 0.0, 3.7, 3.6, 3.6], "optB88-vdW": [-2.76, 0.0, 3.7, 3.6, 3.6], "RPBE": [-1.23, 0.0, 3.7, 3.6, 3.6]}, {"step": "IrCp(CO)2* → Ir(CO)2* + (Cp)*", "times": "2", "note": "Its top is the highest of several saddles.", "rev-vdW-DF2": [-0.11, 0.52, 8.4, 9.2, 9.8], "r²SCAN+rVV10": [-0.05, 0.61, 7.5, 8.5, 9.2], "optB88-vdW": [-0.17, 0.45, 9.1, 9.8, 10.4], "RPBE": [-0.08, 0.89, 4.4, 6.0, 7.1], "bonds_at_the_saddle": "Ir–C 2.75 Å", "log10_prefactor": 13.8}, {"step": "Al* + (Cp)* → Al(Cp)*", "times": "2", "rev-vdW-DF2": [-0.46, 0.7, 5.8, 7.1, 8.0], "r²SCAN+rVV10": [-0.56, 0.77, 5.1, 6.5, 7.5], "optB88-vdW": [-0.6, 0.61, 6.8, 7.9, 8.7], "RPBE": [-1.13, 0.61, 6.9, 8.0, 8.7], "bonds_at_the_saddle": "Al–C 3.20 Å", "log10_prefactor": 13.3}, {"step": "Ir(CO)2* → Ir(CO)* + CO*", "times": "2", "rev-vdW-DF2": [0.03, 0.57, 6.6, 7.6, 8.3], "r²SCAN+rVV10": [0.0, 0.54, 6.9, 7.8, 8.5], "optB88-vdW": [0.04, 0.63, 5.9, 7.1, 7.8], "RPBE": [0.02, 0.74, 4.8, 6.1, 7.0], "bonds_at_the_saddle": "Ir–C 2.59 Å", "log10_prefactor": 12.6}, {"step": "Ir(CO)* → Ir* + CO*", "times": "2", "rev-vdW-DF2": [0.16, 0.66, 5.6, 6.8, 7.7], "r²SCAN+rVV10": [0.14, 0.62, 6.0, 7.2, 8.0], "optB88-vdW": [0.18, 0.73, 4.9, 6.2, 7.2], "RPBE": [0.21, 0.85, 3.6, 5.1, 6.2], "bonds_at_the_saddle": "Ir–C 2.38 Å", "log10_prefactor": 12.6}, {"step": "CO* → CO(g)", "times": "4", "rev-vdW-DF2": [2.19, 2.19, -6.7, -2.8, -0.1], "r²SCAN+rVV10": [2.42, 2.42, -9.0, -4.7, -1.7], "optB88-vdW": [2.11, 2.11, -5.8, -2.0, 0.6], "RPBE": [1.85, 1.85, -3.1, 0.2, 2.5], "log10_prefactor": 16.5}, {"step": "Ir* → Ir(s)", "times": "2", "reaction_energy_eV": {"rev-vdW-DF2": -1.71, "r²SCAN+rVV10": -1.82, "optB88-vdW": -1.55, "RPBE": -1.53}}, {"step": "2/9 Ir(s) + Al* → 1/9 Ir2Al9(s)", "times": "9", "reaction_energy_eV": {"rev-vdW-DF2": 0.24, "r²SCAN+rVV10": 0.26, "optB88-vdW": 0.23, "RPBE": 0.05}}]}, {"dose": "AlH3(N(CH3)3)", "sum": "11 AlH3(N(CH3)3)(g) + 2 Al(Cp)* → 2 AlCp(g) + 11 Al* + 11 N(CH3)3(g) + 33/2 H2(g)", "steps": [{"step": "AlH3(N(CH3)3)(g) → AlH3(N(CH3)3)*", "times": "11", "rev-vdW-DF2": [-3.66, 0.0, 4.9, 4.9, 4.9], "r²SCAN+rVV10": [-4.23, 0.0, 4.9, 4.9, 4.9], "optB88-vdW": [-3.49, 0.0, 4.9, 4.9, 4.9], "RPBE": [-2.75, 0.0, 4.9, 4.9, 4.9]}, {"step": "AlH3(N(CH3)3)* → AlH2(N(CH3)3)* + H*, with no saddle by assumption", "times": "11", "note": "Many starts of AlH3(N(CH3)3)* fell apart as they relaxed on the learned potential PET-MAD, so the simulation lets it split and rejoin with no saddle, beside any path that has one. DFT didn't test that.", "reaction_energy_eV": {"rev-vdW-DF2": -0.14, "r²SCAN+rVV10": -0.12, "optB88-vdW": -0.15, "RPBE": -0.15}}, {"step": "AlH2(N(CH3)3)* → AlH(N(CH3)3)* + H*", "times": "11", "rev-vdW-DF2": [-0.18, 0.2, 11.4, 11.7, 11.9], "r²SCAN+rVV10": [-0.31, 0.22, 11.2, 11.5, 11.8], "optB88-vdW": [-0.06, 0.23, 11.1, 11.4, 11.7], "RPBE": [-0.17, 0.2, 11.4, 11.7, 11.9], "bonds_at_the_saddle": "Al–H 3.03 Å", "log10_prefactor": 13.5}, {"step": "AlH(N(CH3)3)* → Al(N(CH3)3)* + H*", "times": "11", "rev-vdW-DF2": [-0.32, 0.08, 12.7, 12.8, 12.9], "r²SCAN+rVV10": [-0.31, 0.09, 12.6, 12.7, 12.8], "optB88-vdW": [-0.32, 0.1, 12.5, 12.7, 12.8], "RPBE": [-0.35, 0.05, 13.0, 13.1, 13.1], "bonds_at_the_saddle": "Al–H 2.85 Å", "log10_prefactor": 13.5}, {"step": "Al(Cp)* → AlCp(g)", "times": "2", "rev-vdW-DF2": [3.34, 3.34, -18.3, -12.3, -8.1], "r²SCAN+rVV10": [3.92, 3.92, -24.4, -17.3, -12.4], "optB88-vdW": [3.28, 3.28, -17.6, -11.7, -7.6], "RPBE": [2.67, 2.67, -11.0, -6.3, -3.0], "log10_prefactor": 17.2}, {"step": "Al(N(CH3)3)* → Al* + N(CH3)3*", "times": "11", "rev-vdW-DF2": [0.47, 1.15, 1.6, 3.7, 5.1], "r²SCAN+rVV10": [0.67, 1.42, -1.2, 1.4, 3.1], "optB88-vdW": [0.4, 1.1, 2.2, 4.1, 5.5], "RPBE": [0.79, 1.13, 1.8, 3.9, 5.3], "bonds_at_the_saddle": "Al–N 3.55 Å", "log10_prefactor": 13.8}, {"step": "N(CH3)3* → N(CH3)3(g)", "times": "11", "rev-vdW-DF2": [1.11, 1.11, 5.9, 7.8, 9.0], "r²SCAN+rVV10": [1.22, 1.22, 4.8, 6.8, 8.2], "optB88-vdW": [1.21, 1.21, 4.9, 6.9, 8.3], "RPBE": [0.21, 0.21, 13.0, 13.1, 13.1], "log10_prefactor": 17.6}, {"step": "2 H* → H2*, with no saddle by assumption", "times": "33/2", "note": "Many starts of H2* fell apart as they relaxed on the learned potential PET-MAD, so the simulation lets it split and rejoin with no saddle, beside any path that has one. DFT didn't test that.", "reaction_energy_eV": {"rev-vdW-DF2": 1.2, "r²SCAN+rVV10": 1.43, "optB88-vdW": 1.09, "RPBE": 1.04}}, {"step": "H2* → H2(g)", "times": "33/2", "rev-vdW-DF2": [0.04, 0.04, 11.7, 11.6, 11.5], "r²SCAN+rVV10": [0.04, 0.04, 11.7, 11.6, 11.5], "optB88-vdW": [0.06, 0.06, 11.5, 11.5, 11.4], "RPBE": [-0.01, 0.0, 12.2, 12.0, 11.9], "log10_prefactor": 11.9}]}]}, "competing_reactions": {"fastest_steps_of_each_reactant_and_ligand": {"IrCp(CO)2*": [{"step": "IrCp(CO)2* → IrCp(CO)* + CO*", "rev-vdW-DF2": [-0.61, 0.27, 9.9, 10.4, 10.8], "r²SCAN+rVV10": [-0.66, 0.23, 10.3, 10.7, 11.0], "optB88-vdW": [-0.64, 0.23, 10.3, 10.7, 11.0], "RPBE": [-0.72, 0.19, 10.7, 11.1, 11.4], "bonds_at_the_saddle": "Ir–C 3.10 Å", "log10_prefactor": 12.7}, {"step": "IrCp(CO)2* → Ir(CO)2* + (Cp)*", "values": "as above"}, {"step": "IrCp(CO)2* → Ir(cyclo[CCHCHCHCH])(CO)2* + H*", "rev-vdW-DF2": [-0.27, 0.68, 6.7, 7.7, 8.4], "r²SCAN+rVV10": [-0.24, 0.62, 7.3, 8.2, 8.9], "optB88-vdW": [-0.22, 0.8, 5.5, 6.7, 7.6], "RPBE": [-0.03, 0.9, 4.3, 5.7, 6.8], "bonds_at_the_saddle": "C–H 1.33 Å", "log10_prefactor": 13.7}, {"step": "IrCp(CO)2* → IrCp(CO)2(g)", "rev-vdW-DF2": [2.86, 2.86, -11.2, -6.0, -2.4], "r²SCAN+rVV10": [3.29, 3.29, -15.7, -9.7, -5.5], "optB88-vdW": [2.76, 2.76, -10.0, -5.0, -1.6], "RPBE": [1.23, 1.23, 6.2, 8.4, 9.9], "log10_prefactor": 19.2}], "AlH3(N(CH3)3)*": [{"step": "AlH3(N(CH3)3)* → AlH2(N(CH3)3)* + H*, with no saddle by assumption", "values": "as above"}, {"step": "AlH3(N(CH3)3)* → AlH2(N(CH3)3)* + H*", "rev-vdW-DF2": [-0.14, 0.16, 11.9, 12.1, 12.3], "r²SCAN+rVV10": [-0.12, 0.18, 11.7, 12.0, 12.2], "optB88-vdW": [-0.15, 0.18, 11.7, 11.9, 12.1], "RPBE": [-0.15, 0.15, 12.0, 12.2, 12.3], "bonds_at_the_saddle": "Al–H 2.82 Å", "log10_prefactor": 13.5}, {"step": "AlH3(N(CH3)3)* → AlH3* + N(CH3)3*", "rev-vdW-DF2": [0.22, 0.89, 4.6, 6.2, 7.3], "r²SCAN+rVV10": [0.28, 1.0, 3.4, 5.2, 6.5], "optB88-vdW": [0.21, 0.88, 4.8, 6.3, 7.4], "RPBE": [0.37, 0.71, 6.5, 7.8, 8.6], "bonds_at_the_saddle": "Al–N 3.74 Å", "log10_prefactor": 14.0}, {"step": "AlH3(N(CH3)3)* → AlH3(N(CH3)3)(g)", "rev-vdW-DF2": [3.66, 3.66, -21.1, -14.5, -9.9], "r²SCAN+rVV10": [4.23, 4.23, -27.2, -19.5, -14.2], "optB88-vdW": [3.49, 3.49, -19.3, -13.0, -8.6], "RPBE": [2.75, 2.75, -11.4, -6.5, -3.1], "log10_prefactor": 17.7}], "(Cp)*": [{"step": "(Cp)* → cyclo[CCHCHCHCH]* + H*", "rev-vdW-DF2": [0.39, 0.91, 4.9, 6.4, 7.4], "r²SCAN+rVV10": [0.38, 0.91, 4.8, 6.4, 7.4], "optB88-vdW": [0.37, 0.92, 4.7, 6.3, 7.3], "RPBE": [0.34, 0.85, 5.5, 6.9, 7.9], "bonds_at_the_saddle": "C–H 1.57 Å", "log10_prefactor": 14.4}], "CO*": [{"step": "CO* → CO(g)", "values": "as above"}, {"step": "CO* → C* + O*", "rev-vdW-DF2": [1.5, 2.81, -17.1, -12.0, -8.4], "r²SCAN+rVV10": [1.54, 3.0, -19.1, -13.7, -9.8], "optB88-vdW": [1.4, 2.82, -17.2, -12.1, -8.5], "RPBE": [2.09, 3.19, -21.1, -15.4, -11.3], "bonds_at_the_saddle": "C–O 1.79 Å", "log10_prefactor": 12.7}], "N(CH3)3*": [{"step": "N(CH3)3* → CH3N(CH2)CH3* + H*", "rev-vdW-DF2": [-0.3, 0.74, 7.8, 9.0, 9.8], "r²SCAN+rVV10": [-0.42, 0.69, 8.3, 9.4, 10.1], "optB88-vdW": [-0.18, 0.87, 6.5, 7.9, 8.8], "RPBE": [-0.08, 0.67, 8.6, 9.6, 10.3], "bonds_at_the_saddle": "C–H 1.80 Å", "log10_prefactor": 15.5}, {"step": "N(CH3)3* → N(CH3)3(g)", "values": "as above"}]}, "the_precursor_alone": {"about": "One dose and purge of the precursor on the clean face at 400 °C, in rev-vdW-DF2's simulation.", "gases_given_off_less_taken_up_per_nm2": {"CO(g)": 7.9, "H2(g)": 5.1, "IrCp(CO)2(g)": -3.9}, "left_on_each_nm2": {"CCHCHCC*": 2.3, "CCHCHCHC*": 1.6, "Ir*": 0.065}, "one_of_its_routes": "IrCp(CO)2(g) → Ir(s) + CCHCHCHC* + 2 CO(g) + H2(g)", "steps": [{"step": "IrCp(CO)2(g) → IrCp(CO)2*", "values": "as above"}, {"step": "IrCp(CO)2* → IrCp(CO)* + CO*", "values": "as above"}, {"step": "IrCp(CO)* → Ir(Cp)* + CO*", "rev-vdW-DF2": [-0.34, 0.12, 11.3, 11.5, 11.7], "r²SCAN+rVV10": [-0.4, 0.07, 11.7, 11.9, 12.0], "optB88-vdW": [-0.34, 0.12, 11.2, 11.5, 11.6], "RPBE": [-0.52, 0.08, 11.7, 11.9, 12.0], "bonds_at_the_saddle": "Ir–C 2.65 Å", "log10_prefactor": 12.5}, {"step": "Ir(Cp)* → Ir(cyclo[CCHCHCHCH])* + H*", "rev-vdW-DF2": [0.19, 1.12, 1.3, 3.1, 4.4], "r²SCAN+rVV10": [0.12, 1.07, 1.8, 3.6, 4.8], "optB88-vdW": [0.33, 1.28, -0.4, 1.7, 3.2], "RPBE": [0.43, 1.35, -1.2, 1.1, 2.7], "bonds_at_the_saddle": "C–H 1.41 Å", "log10_prefactor": 13.0}, {"step": "Ir(cyclo[CCHCHCHCH])* → Ir* + cyclo[CCHCHCHCH]*", "rev-vdW-DF2": [1.21, 1.31, -0.3, 2.1, 3.8], "r²SCAN+rVV10": [1.41, 1.52, -2.5, 0.3, 2.2], "optB88-vdW": [1.07, 1.19, 1.0, 3.2, 4.7], "RPBE": [1.3, 1.43, -1.5, 1.1, 2.9], "bonds_at_the_saddle": "Ir–C 2.63 Å", "log10_prefactor": 13.7}, {"step": "cyclo[CCHCHCHCH]* → cyclo[CCCHCHCH]* + H*", "rev-vdW-DF2": [-0.34, 0.47, 9.2, 9.9, 10.4], "r²SCAN+rVV10": [-0.44, 0.41, 9.9, 10.5, 10.9], "optB88-vdW": [-0.32, 0.5, 8.9, 9.7, 10.2], "RPBE": [-0.32, 0.5, 9.0, 9.7, 10.2], "bonds_at_the_saddle": "C–H 1.43 Å", "log10_prefactor": 14.1}, {"step": "cyclo[CCCHCHCH]* → CCHCHCHC*", "rev-vdW-DF2": [-0.34, 0.81, 4.7, 6.2, 7.2], "r²SCAN+rVV10": [-0.4, 0.86, 4.3, 5.8, 6.9], "optB88-vdW": [-0.27, 0.81, 4.8, 6.2, 7.2], "RPBE": [-0.35, 0.87, 4.1, 5.7, 6.8], "bonds_at_the_saddle": "C–C 2.25 Å", "log10_prefactor": 13.3}, {"step": "CO* → CO(g)", "times": "2", "values": "as above"}, {"step": "2 H* → H2*, with no saddle by assumption", "values": "as above"}, {"step": "H2* → H2(g)", "values": "as above"}, {"step": "Ir* → Ir(s)", "values": "as above"}]}, "by_thermodynamics": {"about": "Each reactant's most favourable overall reaction by itself or with the film, whatever its rate, among the calculated solids and this network's gases, by rev-vdW-DF2's free energy at 300 °C.", "IrCp(CO)2": {"reaction": "4/3 IrAl(s) + IrCp(CO)2(g) → 2/3 Al2O3(s) + 7/3 Ir(s) + 23/4 C(s) + 5/4 CH4(g)", "electronic energy, and free energy at 200, 300 and 400 °C with each gas at 1 bar, in eV": {"rev-vdW-DF2": [-8.05, -7.51, -7.39, -7.27], "r²SCAN+rVV10": [-8.5, -7.96, -7.85, -7.73], "optB88-vdW": [-8.4, -7.86, -7.74, -7.62], "RPBE": [-5.38, -4.83, -4.72, -4.6]}, "agreement": "The functionals agree on the sign at 300 °C, where they differ by up to 3.13 eV, or 45% of its mean size."}, "AlH3(N(CH3)3)": {"reaction": "AlH3(N(CH3)3)(g) → AlN(s) + 3 CH4(g)", "electronic energy, and free energy at 200, 300 and 400 °C with each gas at 1 bar, in eV": {"rev-vdW-DF2": [-4.87, -5.97, -6.21, -6.44], "r²SCAN+rVV10": [-5.29, -6.39, -6.63, -6.86], "optB88-vdW": [-4.94, -6.04, -6.27, -6.5], "RPBE": [-4.98, -6.09, -6.32, -6.55]}, "agreement": "The functionals agree on the sign at 300 °C, where they differ by up to 0.42 eV, or 7% of its mean size."}}, "decomposition_in_the_gas": {"method": "Single points in Gaussian bases in our DFT code, on PBE0-D3(BJ) structures, for the single steps that a search with the learned potential OrbMol-v2 found likeliest. Saddles have transition-state theory's rates, and bonds that break without one a ceiling, from rejoining at every collision. The rates are for 10 Pa of the vapour in 100 Pa of N2, and are forward ones alone, so less is lost where the products rejoin. Surfaces, chains and routes of several steps aren't counted, and can be far faster. Against 5 measured rates of silanes' and aluminium alkyls' eliminations at high pressure, the rates were off by a mean factor of 18.1 in ωB97M-V, 19.8 in PBE0-D3(BJ) and 86.0 in r²SCAN-D4. As free-energy barriers, in ωB97M-V, 8 differences between them of over 0.2 eV (0.68 on average) were 29% off, and 100% had the right sign. So ωB97M-V missed our pass mark (tenfold, with differences under 50% off and 85% right in sign). No transition metal's rate was checked, nor the slowing at low pressure. These rates aren't in the simulation.", "IrCp(CO)2": {"fastest_at_400_°C": "IrCp(CO)2 → IrCp(CO) + CO", "doubts": ["Some of these results are doubtful; see the notes after them."], "log10 of a ceiling on the calculated channels' forward rate per second at 200, 300 and 400 °C": {"ωB97M-V": [-11.3, -6.1, -2.4], "PBE0-D3(BJ)": [-14.3, -8.5, -4.5], "r²SCAN-D4": [-14.4, -8.6, -4.6], "ωB97M(2)": [-14.0, -8.3, -4.4], "CCSD(T)": [-12.7, -7.2, -3.4]}, "notes_on_the_results": {"doubts": ["The fastest channel, IrCp(CO)2 → IrCp(CO) + CO, needs a change of spin, so its real rate may be lower by many powers of ten."]}}, "AlH3(N(CH3)3)": {"fastest_at_400_°C": "AlH3(N(CH3)3) → AlH3 + N(CH3)3", "log10 of a ceiling on the calculated channels' forward rate per second at 200, 300 and 400 °C": {"ωB97M-V": [2.3, 4.2, 5.3], "PBE0-D3(BJ)": [2.3, 4.2, 5.3], "r²SCAN-D4": [2.0, 4.1, 5.2], "ωB97M(2)": [2.2, 4.2, 5.3], "CCSD(T)": [2.1, 4.1, 5.3]}}}}, "simulated_growth": {"about": "Simulated every 25 °C. Growth is the metal's atoms a nm² in the last cycle, and counts from 0.15. It's unlimited, as in chemical vapour deposition, if it's over 30 or if a dose of the precursor by itself still deposits over a quarter as much after 200 to 1,900 s of it, on the shared steps, which lack any traps or routes that this cycle's add. That deposit may then still be changing, by tenfold or more. What one reactant deposits otherwise is named at about that share, and etching is a net loss of the metal. Such rates assume an endless supply of gas. Self-limited growth needn't be saturated, since the cycle may clear the residues that stop a reactant by itself. A window is where growth is self-limited, the metal's share of the deposit is within 9 at.% of the film's, the precursor doesn't go on depositing with its residues, and no foreign solid is named. One is named only if it's favoured at the end of every dose (in unlimited growth, of the precursor's), among the elements and the incomplete set of compounds, nearly all binary, that were calculated. The face also has to hold over one atom a nm² of each of its foreign elements, even if only in whole ligands, so a solid may be favoured within a window too. Of several, the one that gains most for each of its atoms is named, though another may be more stable. All four functionals put every checked deposition from a halide, a carbonyl or RuO4 too far uphill, by about half of its enthalpy's mean size, so a lack of growth, or etching, may be false even where they agree.", "doubt": "The precursor's carbon has no sink in the model's main runs, so any that stays shuts the face, and limits the growth by assumption. A lack of deposition by the precursor alone, or a window's upper end, is therefore no sign that it's stable. In the other limit, if its carbon can also become graphite with no barrier, which may be too easy, the precursor alone first goes on depositing at 475 °C in rev-vdW-DF2. Only bare C atoms and chains become graphite, so any other fragments can jam the face, and delay that by over 100 K. In rev-vdW-DF2 at 325 and 375 to 400 °C a dose converts or removes nearly all of the main solid in the one layer within reach, so with a deeper reach it might go on.", "rev-vdW-DF2": {"outcomes": {"50 to 75 °C": "no growth of IrAl", "100 °C": "growth, off the film's composition; the co-reactant by itself, from the clean face, goes on depositing its own metal", "125 °C": "growth, off the film's composition, with solid Al2O3 favoured; the co-reactant by itself, from the clean face, goes on depositing its own metal", "150 °C": "the cycles deposit an excess of the co-reactant's metal, off the film's composition, with solid Al2O3 favoured; the co-reactant by itself, from the clean face, goes on depositing its own metal", "175 °C": "the cycles deposit an excess of the co-reactant's metal; the co-reactant by itself, from the clean face, goes on depositing its own metal", "200 to 250 °C": "the cycles deposit an excess of the co-reactant's metal, with solid C favoured; the co-reactant by itself, from the clean face, goes on depositing its own metal", "275 to 300 °C": "the cycles deposit an excess of the co-reactant's metal, off the film's composition, with solid C favoured; the co-reactant by itself, from the clean face, goes on depositing its own metal", "325 °C": "the cycles deposit an excess of the co-reactant's metal, off the film's composition, with solid C favoured; a dose converts or removes nearly all of the main solid within reach, so the amounts may depend on that assumed depth; the co-reactant by itself, from the clean face, goes on depositing its own metal", "350 °C": "the cycles deposit an excess of the co-reactant's metal, off the film's composition, with solid C favoured; the co-reactant by itself, from the clean face, goes on depositing its own metal", "375 to 450 °C": "the cycles deposit an excess of the co-reactant's metal, off the film's composition, with solid C favoured; a dose converts or removes nearly all of the main solid within reach, so the amounts may depend on that assumed depth; the co-reactant by itself, from the clean face, goes on depositing its own metal", "475 to 525 °C": "the cycles deposit an excess of the co-reactant's metal, off the film's composition, with solid C favoured; the co-reactant by itself, from the clean face, goes on depositing its own metal", "550 to 650 °C": "the cycles deposit an excess of the co-reactant's metal, with solid C favoured; the co-reactant by itself, from the clean face, goes on depositing its own metal"}, "°C": [100, 150, 200, 250, 300, 350, 400], "Ir in a cycle": [0.15, 4.0, 0, 0.048, 0.9, 2.6, 7.5], "Al in a cycle": [1.8, 58, 1400, 19000, 160000, 980000, 4500000], "Ir from the precursor alone, with no sink for its carbon": [0.0068, 0.026, 0, 0, 0, 0, 0], "Ir from the precursor alone, if its residues can form solids, and its carbon graphite, with no barrier": [0.0068, 0.026, 0, 0, 0, 0, 0], "atoms from AlH3(N(CH3)3) alone, in one dose after a long exposure of the clean face": [1.4, 62, 1400, 19000, 160000, 980000, 4500000], "still_changing_in_the_last_cycle": "75 to 100 °C", "C left in broken ligands by its first dose": [6.7, 7.5, 14, 20, 20, 20, 20], "at_75_°C_where_the_cycles_give_no_growth": {"left_on_each_nm2": {"H*": 6.0, "Al*": 5.5, "Ir(CO)2*": 3.7, "Al(N(CH3)3)*": 3.4}, "most_limiting_step": "CO* → CO(g), in the dose and purge of IrCp(CO)2. Its barrier on the bare face is 2.19 eV. Made ten times faster both ways, it raises the growth a few cycles later from 0.014 to 0.078, the most of 13 tried that pile up no residue. Over the last 20 of 200 more cycles the mean growth is 0.068 with that haste, and 0.012 without."}}, "r²SCAN+rVV10": {"outcomes": {"50 to 150 °C": "no growth of IrAl", "175 °C": "no growth of IrAl; the co-reactant by itself, from the clean face, goes on depositing its own metal", "200 °C": "the cycles deposit an excess of the co-reactant's metal, with solid AlN favoured; the co-reactant by itself, from the clean face, goes on depositing its own metal", "225 °C": "the cycles deposit an excess of the co-reactant's metal; the co-reactant by itself, from the clean face, goes on depositing its own metal", "250 °C": "the cycles deposit an excess of the co-reactant's metal, with solid C favoured; the co-reactant by itself, from the clean face, goes on depositing its own metal", "275 °C": "the cycles deposit an excess of the co-reactant's metal, with solid AlN favoured; the co-reactant by itself, from the clean face, goes on depositing its own metal", "300 to 350 °C": "the cycles deposit an excess of the co-reactant's metal, with solid C favoured; the co-reactant by itself, from the clean face, goes on depositing its own metal", "375 to 425 °C": "the cycles deposit an excess of the co-reactant's metal, off the film's composition, with solid C favoured; the co-reactant by itself, from the clean face, goes on depositing its own metal", "450 to 650 °C": "the cycles deposit an excess of the co-reactant's metal, with solid C favoured; the co-reactant by itself, from the clean face, goes on depositing its own metal"}, "°C": [100, 150, 200, 250, 300, 350, 400], "Ir in a cycle": [0, 0.029, 0, 0, 0.017, 0.063, 0.32], "Al in a cycle": [0, 0.077, 3.5, 58, 790, 7400, 48000], "Ir from the precursor alone, with no sink for its carbon": [0, 0, 0.028, 0, 0, 0, 0], "Ir from the precursor alone, if its residues can form solids, and its carbon graphite, with no barrier": [0, 0, 0.028, 0, 0, 0, 0], "atoms from AlH3(N(CH3)3) alone, in one dose after a long exposure of the clean face": [0, 0.071, 3.3, 59, 790, 7400, 48000], "still_changing_in_the_last_cycle": "150 °C", "C left in broken ligands by its first dose": [4.0, 6.2, 10, 15, 20, 20, 20], "at_175_°C_where_the_cycles_give_no_growth": {"left_on_each_nm2": {"Al*": 16, "H*": 5.6, "Al(N(CH3)3)*": 3.3, "CCHCHCHC*": 1.9}, "most_limiting_step": "Ir(Cp)* → Ir* + (Cp)*, in the dose and purge of AlH3(N(CH3)3). Its barrier on the bare face is 1.67 eV. Made ten times faster both ways, it raises the growth a few cycles later from 3.4e-06 to 3.4e-05, the most of 17 tried that pile up no residue. Over the last 20 of 200 more cycles the mean growth is 3.4e-05 with that haste, and 3.5e-06 without. It makes a bare adatom, which real growth may not need."}}, "optB88-vdW": {"outcomes": {"50 °C": "no growth of IrAl", "75 °C": "no growth of IrAl; the co-reactant by itself, from the clean face, goes on depositing its own metal", "100 °C": "growth, off the film's composition, with solid Al2O3 favoured; the co-reactant by itself, from the clean face, goes on depositing its own metal", "125 to 150 °C": "the cycles deposit an excess of the co-reactant's metal, off the film's composition, with solid Al2O3 favoured; the co-reactant by itself, from the clean face, goes on depositing its own metal", "175 °C": "the cycles deposit an excess of the co-reactant's metal; the co-reactant by itself, from the clean face, goes on depositing its own metal", "200 to 225 °C": "the cycles deposit an excess of the co-reactant's metal, with solid C favoured; the co-reactant by itself, from the clean face, goes on depositing its own metal", "250 to 275 °C": "the cycles deposit an excess of the co-reactant's metal, with solid AlN favoured; the co-reactant by itself, from the clean face, goes on depositing its own metal", "300 to 350 °C": "the cycles deposit an excess of the co-reactant's metal, off the film's composition, with solid C favoured; the co-reactant by itself, from the clean face, goes on depositing its own metal", "375 to 650 °C": "the cycles deposit an excess of the co-reactant's metal, off the film's composition, with solid C favoured; a dose converts or removes nearly all of the main solid within reach, so the amounts may depend on that assumed depth; the co-reactant by itself, from the clean face, goes on depositing its own metal"}, "°C": [100, 150, 200, 250, 300, 350, 400], "Ir in a cycle": [0.17, 3.8, 0, 0.026, 0.22, 1.9, 3.4], "Al in a cycle": [7.5, 240, 5100, 60000, 460000, 2600000, 11000000], "Ir from the precursor alone, with no sink for its carbon": [0.009, 0.011, 0, 0, 0, 0, 0], "Ir from the precursor alone, if its residues can form solids, and its carbon graphite, with no barrier": [0.009, 0.011, 0, 0, 0, 0, 0], "atoms from AlH3(N(CH3)3) alone, in one dose after a long exposure of the clean face": [6.7, 240, 5100, 60000, 460000, 2600000, 11000000], "still_changing_in_the_last_cycle": "50 °C", "C left in broken ligands by its first dose": [3.5, 3.7, 16, 20, 20, 20, 20], "at_75_°C_where_the_cycles_give_no_growth": {"left_on_each_nm2": {"Al*": 16, "H*": 5.0, "Ir(CO)2*": 3.6, "Al(N(CH3)3)*": 3.2}, "most_limiting_step": "Ir(CO)* → Ir* + CO*, in the dose and purge of IrCp(CO)2. Its barrier on the bare face is 0.73 eV. Made ten times faster both ways, it raises the growth a few cycles later from 0.011 to 0.031, the most of 12 tried that pile up no residue. Over the last 20 of 200 more cycles the mean growth is 0.031 with that haste, and 0.011 without. It makes a bare adatom, which real growth may not need."}}, "RPBE": {"outcomes": {"50 °C": "no growth of IrAl", "75 °C": "no growth of IrAl; the co-reactant by itself, from the clean face, goes on depositing its own metal", "100 °C": "the cycles deposit an excess of the co-reactant's metal, with solid C favoured; the co-reactant by itself, from the clean face, goes on depositing its own metal", "125 °C": "the cycles deposit an excess of the co-reactant's metal; the co-reactant by itself, from the clean face, goes on depositing its own metal", "150 °C": "the cycles deposit an excess of the co-reactant's metal, with solid C favoured; the co-reactant by itself, from the clean face, goes on depositing its own metal", "175 °C": "the cycles deposit an excess of the co-reactant's metal; the co-reactant by itself, from the clean face, goes on depositing its own metal", "200 to 400 °C": "the cycles deposit an excess of the co-reactant's metal, with solid C favoured; the co-reactant by itself, from the clean face, goes on depositing its own metal", "425 to 550 °C": "the cycles deposit an excess of the co-reactant's metal, off the film's composition, with solid C favoured; the co-reactant by itself, from the clean face, goes on depositing its own metal", "575 to 625 °C": "the cycles deposit an excess of the co-reactant's metal, off the film's composition, with solid C favoured; a dose converts or removes nearly all of the main solid within reach, so the amounts may depend on that assumed depth; the co-reactant by itself, from the clean face, goes on depositing its own metal", "650 °C": "the cycles deposit an excess of the co-reactant's metal, off the film's composition, with solid C favoured; the co-reactant by itself, from the clean face, goes on depositing its own metal"}, "°C": [100, 150, 200, 250, 300, 350, 400], "Ir in a cycle": [0, 0, 0.0069, 0.011, 0.073, 0.11, 0.14], "Al in a cycle": [2.5, 100, 2400, 30000, 250000, 1400000, 6400000], "Ir from the precursor alone, with no sink for its carbon": [0, 0, 0.028, 0, 0, 0, 0], "Ir from the precursor alone, if its residues can form solids, and its carbon graphite, with no barrier": [0, 0, 0.028, 0, 0, 0, 0.068], "atoms from AlH3(N(CH3)3) alone, in one dose after a long exposure of the clean face": [2.5, 100, 2400, 30000, 250000, 1400000, 6400000], "still_changing_in_the_last_cycle": "75 and 225 °C", "C left in broken ligands by its first dose": [0, 0.1, 1.2, 7.5, 12, 12, 12], "at_75_°C_where_the_cycles_give_no_growth": {"left_on_each_nm2": {"Al*": 16, "Al(N(CH3)3)*": 3.4, "CO*": 2.0, "Ir(Cp)*": 1.2}, "most_limiting_step": "The face is still slowly filling with C, of which the doses remove less than they bring."}}, "rev-vdW-DF2, if every adsorbate crowds every other": {"50 to 250 °C": "the cycles deposit an excess of the co-reactant's metal; the co-reactant by itself, from the clean face, goes on depositing its own metal", "275 °C": "the cycles deposit an excess of the co-reactant's metal, with solid C favoured; the co-reactant by itself, from the clean face, goes on depositing its own metal", "300 to 325 °C": "the cycles deposit an excess of the co-reactant's metal, off the film's composition, with solid C favoured; the co-reactant by itself, from the clean face, goes on depositing its own metal", "350 °C": "the cycles deposit an excess of the co-reactant's metal, off the film's composition; the co-reactant by itself, from the clean face, goes on depositing its own metal", "375 to 425 °C": "the cycles deposit an excess of the co-reactant's metal, off the film's composition, with solid C favoured; the co-reactant by itself, from the clean face, goes on depositing its own metal", "450 °C": "the cycles deposit an excess of the co-reactant's metal, off the film's composition, with solid Al4C3 favoured; the co-reactant by itself, from the clean face, goes on depositing its own metal", "475 to 525 °C": "the cycles deposit an excess of the co-reactant's metal, off the film's composition, with solid C favoured; the co-reactant by itself, from the clean face, goes on depositing its own metal", "550 to 650 °C": "the cycles deposit an excess of the co-reactant's metal, off the film's composition; the co-reactant by itself, from the clean face, goes on depositing its own metal"}}, "one_simulated_cycle": {"about": "Cycle 100 of rev-vdW-DF2's simulation at 100 °C, on each nm². Only the largest amounts are given.", "doses": [{"dose": "IrCp(CO)2", "gases_given_off_less_taken_up": {"N(CH3)3(g)": 0.54, "CO(g)": 0.29, "IrCp(CO)2(g)": -0.15, "H2(g)": 0.1}, "left_after_its_purge": {"Al*": 16, "H*": 4.0, "Ir(CO)2*": 3.6, "Al(N(CH3)3)*": 2.5, "AlH*": 1.5, "CO*": 0.16}, "change_in_solids": {"Al(s)": -0.71, "Ir2Al9(s)": 0.042}}, {"dose": "AlH3(N(CH3)3)", "gases_given_off_less_taken_up": {"H2(g)": 2.9, "AlH3(N(CH3)3)(g)": -2.0, "N(CH3)3(g)": 1.5, "AlCp(g)": 0.15, "CO(g)": 0.015}, "left_after_its_purge": {"Al*": 16, "H*": 4.9, "Ir(CO)2*": 3.5, "Al(N(CH3)3)*": 3.0, "AlH*": 0.81, "CO*": 0.28}, "change_in_solids": {"Al(s)": 1.9, "Ir2Al9(s)": 0.034}}]}, "simulated_window_up_to_400_°C": {"rev-vdW-DF2": "none", "r²SCAN+rVV10": "none", "optB88-vdW": "none", "RPBE": "none", "agreement": "No functional has one.", "rev-vdW-DF2, if every adsorbate crowds every other": "none"}}